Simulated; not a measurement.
{"formula": "MnWO4", "space_group": "P2/c", "property": "how the gap and the moments change with volume and pressure", "method": {"name": "a calculation under pressure, starting from the crystal as relaxed in r²SCAN+rVV10", "program": "our DFT code", "run_in": "r²SCAN+rVV10", "as_run": ["Our DFT code calculated the response to pressure, in r²SCAN+rVV10."], "in_general": "The crystal is held at 2% less and more volume, or 1% if its gap is narrow, with its shape and atoms relaxed, in the ground state's own method and magnetic order. The gap is that method's own, and not a hybrid's. No slope counts where the two sides differ widely, as when another band edge or spin state takes over. Our DFT code or VASP gives each cell's forces, stress, moments and levels. Our DFT code relaxes the atoms, and our own scripts do so for VASP, whose stress they correct for its cutoff. They also choose the cells and take differences."}, "values": {"gap's_slope_with_the_logarithm_of_the_volume_in_eV": 4.37, "gap's_slope_with_pressure_in_meV_per_GPa": -30.4, "least_direct_gap's_slope_with_the_logarithm_of_the_volume_in_eV": 4.96, "growth_of_the_moments_for_1%_more_volume_in_%": 0.2, "bulk_modulus_under_hydrostatic_pressure_in_GPa": 144}, "structure": {"cell": {"a": 4.756, "b": 5.717, "c": 4.97, "beta": 91.02}, "sites": [["Mn", "2e", 0, 0.1796, 0.25], ["W", "2f", 0.5, 0.6807, 0.25], ["O", "4g", 0.2454, 0.1235, 0.6017], ["O", "4g", 0.2856, 0.3958, 0.0592]], "relaxed_in": "r²SCAN+rVV10", "starting_structure": "a measured one from the Crystallography Open Database"}, "notes_on_the_results": {"notes": ["Our DFT code calculated the response to pressure, in r²SCAN+rVV10.", "Under pressure: with 2% less and more volume (steps of 0.02 in ln V), and the shape and atoms relaxed, in the same magnetic order, the pressure changes by +3.03 and −2.72 GPa, which is a bulk modulus of 144 GPa. Each 1% of volume changes a by 0.36%, b by 0.43% and c by 0.21%.", "The r²SCAN+rVV10 gap changes by −85 meV when squeezed and by +90 meV when stretched, so dE/d ln V is 4.37 eV and dE/dP is −30.4 meV per GPa.", "The least direct gap changes by −97 meV when squeezed and by +101 meV when stretched, so its dE/d ln V is 4.96 eV and its dE/dP is −34.5 meV per GPa.", "The integral of the spin density's size, which is 0.80 μB per atom, changes by −0.41% when squeezed and by +0.37% when stretched, so d ln m/d ln V is 0.20."]}, "run_times": {"this_calculation": ["Our DFT code, r²SCAN+rVV10 relaxation in a fixed cell, 7 runs (24 atoms, 144 k-points, spin-polarised): from 30 s (1 step) to 3.5 min (5 steps) on 16 vCPUs, summing to 15 min.", "Our DFT code, r²SCAN+rVV10 single point with band energies, 3 runs (24 atoms, 144 k-points, spin-polarised): from 34 s to 73 s (both of those: bands at 47 k-points) on 16 vCPUs (Intel Xeon), summing to 2.4 min.", "Together these used 4.5 vCPU-hours."]}}